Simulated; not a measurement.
{"formula": "ErPdSb", "space_group": "F-43m", "property": "lattice thermal conductivity", "of": {"temperature_K": 600}, "method": {"name": "the phonons' Boltzmann equation with three-phonon, four-phonon and isotope scattering, and wave-like tunnelling between branches, on forces from r²SCAN", "program": "Our DFT code, phono3py 4.13 and FourPhonon 1.3, with our own scripts for the force constants", "known_error": "In our test of r²SCAN near 300 K on 44 crystals that are bonded in three dimensions, it lay typically 13% above single crystals' measured values and 50% above polycrystals', and one in ten was off by a factor of 2."}, "notes": ["The crystal is taken as perfectly ordered, and any mixing of its elements on one kind of site, as in a solid solution, would usually lower the conductivity, and greatly if their masses differ widely.", "The conductivity is a mean over directions, for the perfect lattice as it is at 0 K, whether or not that survives to this temperature.", "The force constants were fitted to the forces in 78 randomly displaced supercells, without the long-range forces of Born charges, for which the crystal's gap in r²SCAN is too narrow.", "The strongest bonds set the cubic forces' share, which says little of a loosely held atom.", "The carriers' medians are weighted by the heat that each mode carries, and that of the free path needn't be the product of the other two. These medians follow whichever modes still carry the heat, so more scattering can raise them.", "Branches are counted from the lowest at each wavevector.", "The phonons' mesh has 4,913 wavevectors, and a listed mode's share of the heat is that of all its equivalent wavevectors together. The modes nearest Γ also stand for the longer waves that the mesh misses, so their shares, and those of the lowest frequencies, depend on the mesh.", "Tunnelling between branches is in the conductivity, and is left out of the shares of the heat and of the medians.", "The grains' walls are taken to scatter every phonon.", "The 4f levels of Er, which scatter phonons and hold heat in a real crystal, are left out.", "Wavevectors q are in the reciprocal axes of the conventional cell.", "Our tests of these vibrations against measurement had no crystal with a partly filled 4f shell in the core.", "The values leave out spin–orbit coupling.", "The remaining notes are on the crystal's structure and ground state.", "Er is calculated as trivalent, with its 4f electrons held in the core, so their moment and levels are left out. Its PAW file is pslibrary's, regenerated with an added f projector that was set by agreement with VASP.", "The ground state's values with spin–orbit coupling are our DFT code's without it, plus the changes that VASP finds in r²SCAN, since our DFT code can't add it with our PAW files that hold 4f electrons in the core."], "caution": "The crystal's structure or ground state is in some doubt; see the notes after the results.", "structure": {"cell": {"a": 6.518}, "sites": [["Er", "4a", 0, 0, 0], ["Pd", "4c", 0.25, 0.25, 0.25], ["Sb", "4b", 0.5, 0.5, 0.5]], "relaxed_in": "r²SCAN", "starting_structure": "a calculated one from the Materials Project"}, "values": {"conductivity_W_per_m_K": 3.5, "isotopically_pure_conductivity_W_per_m_K": 3.6, "conductivity_in_100_nm_grains_W_per_m_K": 2.5, "frequency_below_which_heat_is_carried_in_100_nm_grains_cm-1": {"50%": 69, "90%": 122}, "percent_of_heat_by_the_lowest_three_branches_in_100_nm_grains": 81, "lattice_thermal_diffusivity_mm2_per_s": 2.0, "isochoric_heat_capacity_MJ_per_m3_K": 1.78, "heat_carriers": {"median_free_path_nm": 15, "median_speed_km_per_s": 2.1, "median_lifetime_ps": 6.8, "percent_of_heat_capacity_that_carries_half_the_heat": 1.9}, "frequency_below_which_heat_is_carried_cm-1": {"50%": 56, "90%": 117}, "percent_of_heat_by_frequency_cm-1": {"0 to 20": 15, "20 to 40": 20, "40 to 60": 18, "60 to 80": 17, "80 to 100": 10, "100 to 120": 11, "120 to 140": 8, "over 140": 1}, "percent_of_heat_by_branch": {"1": 26, "2": 24, "3": 35, "4": 5, "5": 5, "6": 3, "7 to 9": 1}, "modes_that_carry_the_most_heat": [{"branch": 2, "at": "q = (1/17, 1/17, 1/17)", "equivalent_wavevectors": 8, "frequency_cm-1": 11, "speed_km_per_s": 2.2, "lifetime_ps": 180, "percent_of_heat": 4.3}, {"branch": 1, "at": "q = (1/17, 1/17, 1/17)", "equivalent_wavevectors": 8, "frequency_cm-1": 11, "speed_km_per_s": 2.2, "lifetime_ps": 180, "percent_of_heat": 4.3}, {"branch": 3, "at": "q = (1/17, 1/17, 1/17)", "equivalent_wavevectors": 8, "frequency_cm-1": 22, "speed_km_per_s": 4.2, "lifetime_ps": 43, "percent_of_heat": 3.9}, {"branch": 3, "at": "q = (2/17, 0, 0)", "equivalent_wavevectors": 6, "frequency_cm-1": 24, "speed_km_per_s": 4.0, "lifetime_ps": 48, "percent_of_heat": 2.7}, {"branch": 3, "at": "q = (3/17, 1/17, 1/17)", "equivalent_wavevectors": 24, "frequency_cm-1": 41, "speed_km_per_s": 4.0, "lifetime_ps": 16, "percent_of_heat": 2.6}, {"branch": 2, "at": "q = (2/17, 0, 0)", "equivalent_wavevectors": 6, "frequency_cm-1": 14, "speed_km_per_s": 2.3, "lifetime_ps": 120, "percent_of_heat": 2.4}, {"branch": 1, "at": "q = (2/17, 0, 0)", "equivalent_wavevectors": 6, "frequency_cm-1": 14, "speed_km_per_s": 2.3, "lifetime_ps": 120, "percent_of_heat": 2.4}, {"branch": 3, "at": "q = (2/17, 2/17, 0)", "equivalent_wavevectors": 12, "frequency_cm-1": 35, "speed_km_per_s": 4.0, "lifetime_ps": 21, "percent_of_heat": 2.0}], "heat_capacity_weighted_anharmonic_linewidth_percent_of_frequency": 1.8, "cubic_forces_at_classical_thermal_displacements_percent_of_harmonic": 23, "four_phonon_percent_of_heat_carrying_phonons_scattering": 12, "tunnelling_percent_of_conductivity": 2}, "ground_state": {"method": "r²SCAN", "program": "our DFT code", "energy_above_hull_meV_per_atom": 0, "magnetic_order_without_4f_moments": "none"}, "notes_on_the_results": {"notes": ["The conductivity would be 18% higher without four-phonon scattering, and unchanged in the relaxation-time approximation.", "Our own correction for the longest sound waves, which phono3py's mesh samples poorly, gives 9% of the conductivity.", "By the fitted force constants, the lowest optical mode at Γ is 142 cm⁻¹, with 53% of its kinetic energy on Er and 41% on Sb; and the lowest mode of the waves that double the cell, at L, is 70 cm⁻¹, moving the atoms mostly across the wavevector, with 45% of its kinetic energy on Er, 41% on Pd and 14% on Sb. A mode can be low because its atoms are heavy, so these shares needn't show which atom is held most loosely.", "A separate calculation of its harmonic spectrum, by frozen waves, found no imaginary mode at its own wavevectors.", "The remaining notes are on the crystal's structure and ground state.", "Without spin–orbit coupling, a narrow gap in r²SCAN of a compound of Sb, Te, Hg or Tl can be too wide as well as too narrow."]}, "run_times": {"this_property": ["Drawing of randomly displaced supercells: 1 s on 4 vCPUs (AMD EPYC).", "Our DFT code, r²SCAN single point, 76 runs: from 13 s (18 atoms, 48 k-points) to 58 s (30 atoms, 80 k-points) on 16 vCPUs (AMD EPYC), summing to 29 min.", "Our DFT code, r²SCAN single point, 6 runs (18 atoms, 36 k-points): 25 to 37 s each on 4 vCPUs (AMD EPYC), summing to 3.3 min.", "phono3py and FourPhonon, phonon Boltzmann transport with three-phonon scattering and randomly sampled four-phonon processes, after a fit of force constants to given forces (3 atoms, 4,913 three-phonon q-points): 1.8 min on 16 vCPUs (AMD EPYC).", "Together these used 8.5 vCPU-hours."]}}